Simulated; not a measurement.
{"formula": "YMgNi2In4", "space_group": "Amm2", "property": "electric field gradients and quadrupole couplings", "method": {"name": "r²SCAN", "program": "our DFT code", "known_error": "In our tests on 74 crystals, 83 quadrupole couplings of various elements lay typically 10% from the measured ones, and within 25% four times in five, though small ones can be far off."}, "notes": ["The gradients are for atoms at rest. Vzz is the tensor's principal value of largest size. A coupling is the size of eQVzz/h, for the isotope's tabulated quadrupole moment Q (Stone, IAEA, INDC(NDS)-0833, 2021). A site's number counts its element's sites in the structure's order.", "Spin–orbit coupling is left out, which can move the gradients at and beside In. In our tests it moved some heavy elements' by next to nothing, and Bi's in Bi₂Se₃ by over half."], "caution": "Some of these results are doubtful; see the notes after them.", "values": {"sites": {"Y": {"Vzz_1e21_V_per_m2": 7.09, "asymmetry": 0.77}, "Mg": {"Vzz_1e21_V_per_m2": -1.05, "asymmetry": 0.52, "isotope": "25Mg", "quadrupole_coupling_size_MHz": 5.05, "highest_NQR_line_MHz": 1.45}, "Ni1": {"Vzz_1e21_V_per_m2": -1.8, "asymmetry": 0.68, "isotope": "61Ni", "quadrupole_coupling_size_MHz": 7.03, "highest_NQR_line_MHz": 3.78}, "Ni2": {"Vzz_1e21_V_per_m2": -1.58, "asymmetry": 0.38, "isotope": "61Ni", "quadrupole_coupling_size_MHz": 6.17, "highest_NQR_line_MHz": 3.16}, "In1": {"Vzz_1e21_V_per_m2": 5.22, "asymmetry": 0.16, "Vzz_axis": "at 76° to its shortest bond (to Ni)", "isotope": "115In", "quadrupole_coupling_size_MHz": 97.5, "highest_NQR_line_MHz": 16.2}, "In2": {"Vzz_1e21_V_per_m2": 12.2, "asymmetry": 0.28, "Vzz_axis": "at 53° to its shortest bond (to Ni)", "isotope": "115In", "quadrupole_coupling_size_MHz": 228, "highest_NQR_line_MHz": 37.7}}}, "structure": {"cell": {"a": 7.396, "b": 4.248, "c": 10.134}, "sites": [["Y", "2a", 0, 0, 0], ["Mg", "2b", 0.5, 0, 0.1261], ["Ni", "2a", 0, 0, 0.2801], ["Ni", "2b", 0.5, 0, 0.8536], ["In", "4c", 0.2063, 0, 0.7078], ["In", "4c", 0.3041, 0, 0.4171]], "relaxed_in": "r²SCAN", "starting_structure": "a calculated one from the Open Quantum Materials Database"}, "ground_state": {"method": "r²SCAN", "program": "our DFT code", "energy_above_hull_meV_per_atom": 14, "magnetic_order": "none"}, "notes_on_the_results": {"notes": ["By Löwdin's projections, In1's p orbital along the axis of Vzz holds 0.79 electrons, and the two across it 0.86 each on average; In2's p orbital along the axis of Vzz holds 0.75 electrons, and the two across it 0.87 each on average. These counts move charge from anions to cations, so they compare only between sites with like neighbours, and to about 0.03 electron. In our tests an imbalance of under 0.2 electron followed the gradient poorly.", "The gradient at Ni1 and Ni2 is less sure than the known error says. In our repeats of gradients over 0.3 × 10²¹ V/m² that passed our other checks, our DFT code's and VASP's sizes differed by over a quarter at 17 of 48 sites of Ni and 12 of 44 of Ir, against 4% of all others.", "At Y, Mg, Ni1 and Ni2, a coarser mesh of k-points may change the gradient by up to a quarter, or by 0.04 × 10²¹ V/m² where it is small."]}, "run_times": {"this_property": ["Our DFT code, r²SCAN single point with electric field gradients, 2 runs (8 atoms): 19 s (1,344 k-points) and 37 s (2,700 k-points) on 16 vCPUs (AMD EPYC).", "Our DFT code, r²SCAN single point (8 atoms, 600 k-points): 62 s on 4 vCPUs (AMD EPYC).", "Together these used 19 vCPU-minutes."]}}